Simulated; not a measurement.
{"formula": "Ca2FePdO6", "space_group": "P2_1/c", "property": "magnetic moments under pressure", "method": {"name": "r²SCAN+U (U = 2.5 eV on Fe), from cells of slightly less and more volume with the shape and atoms relaxed, at 0 K", "program": "dft", "known_error": "In our tests of r²SCAN on three strongly magnetic metals, the net moment's fall with pressure was within 12% of the measured one in two of them, but three times too small in YFe₂, and in 29 crystals whose d ln m/d ln V was 1 or more, another meta-GGA found no magnetic order in half, and typically differed by a factor of two in the rest."}, "notes": ["The remaining notes are on the crystal's structure and ground state.", "r²SCAN+U can choose the wrong magnetic order, or give one to a crystal that really has none."], "caution": "The crystal's structure or ground state is in some doubt; see the notes after the results.", "structure": {"cell": {"a": 5.371, "b": 5.525, "c": 9.199, "beta": 125.04}, "sites": [["Ca", "4e", 0.2646, 0.0575, 0.7508], ["Fe", "2a", 0, 0, 0], ["Pd", "2d", 0.5, 0, 0.5], ["O", "4e", 0.1532, 0.0265, 0.2451], ["O", "4e", 0.2443, 0.7057, 0.0467], ["O", "4e", 0.343, 0.1997, 0.0448]], "relaxed_in": "r²SCAN+U (U = 2.5 eV on Fe)", "starting_structure": "a calculated one from the Alexandria database"}, "values": {"log_moment_slope_with_log_volume": 0.49, "hydrostatic_bulk_modulus_GPa": 157}, "ground_state": {"method": "r²SCAN+U", "program": "dft", "energy_above_hull_meV_per_atom": 42, "magnetic_order": "antiferromagnetic"}, "notes_on_the_results": {"notes": ["With 2% less and more volume (steps of 0.02 in ln V), and the shape and atoms relaxed, in the same magnetic order, the pressure changes by +3.27 and −3.00 GPa, which is a bulk modulus of 157 GPa. Each 1% of volume changes a by 0.31%, b by 0.28% and c by 0.41%, and the angles too.", "The integral of the spin density's size, which is 0.45 μB per atom, changes by −1.07% when squeezed and by +0.90% when stretched, so d ln m/d ln V is 0.49.", "The remaining notes are on the crystal's structure and ground state.", "The crystal comes out as a metal with its U, which suits insulators: a U favours moments, and an order of charges or orbitals that would open a gap can be missed."]}, "run_times": {"this_property": ["r²SCAN+U relaxation in a fixed cell, 9 runs (40 atoms, 224 k-points, spin-polarised): from 2.2 min (2 steps) to 5.2 min (5 steps) on 16 vCPUs, summing to 30 min."]}}